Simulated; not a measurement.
{"formula": "FeIn2O4", "space_group": "I4_1/amd", "property": "infrared spectrum", "method": {"name": "r²SCAN+U (U = 2.5 eV on Fe), from the harmonic vibrations at Γ and the Born charges, with those charges from Berry phases, and with the electronic permittivity in PBEsol+U (U = 3.5 eV on Fe)", "program": "dft", "known_error": "In our tests of r²SCAN on 200 measured infrared and Raman lines of 41 crystals, half of the frequencies were within 1.6% and nine in ten within 7%, soft ones worst, but no intensity was compared with a measurement; none of those tests was on a magnet."}, "notes": ["By symmetry, the optical modes are 2A1g + 3B1g + B2g + 4Eg, seen in Raman spectra alone; 4A2u + 6Eu, seen in infrared spectra alone; and 2A1u + A2g + 2B1u + 4B2u, seen in neither.", "Only a few kinds of bond are examined in naming a mode's motion, so it may also stretch others.", "The lines are at their harmonic, transverse frequencies. Stability away from Γ wasn't calculated. Intensities are areas, averaged over directions and for a mole of the formula as it's written. A relative one has the largest as 100, and is null where symmetry forbids the line. Brackets give the direction of the field that is absorbed. Only the main shares of the kinetic energy are given.", "The remaining notes are on the crystal's structure and ground state.", "In our tests on oxides, the gap in r²SCAN with a U missed measured ones by 0.5 eV on average, and was about as often too wide as too narrow.", "r²SCAN+U can choose the wrong magnetic order, or give one to a crystal that really has none."], "caution": "The crystal's structure or ground state is in some doubt; see the notes after the results.", "values": {"infrared_active_lines": 10, "strongest_line_cm-1": 344, "its_intensity_km_per_mol": 2464, "total_intensity_km_per_mol": 4663, "highest_polar_longitudinal_frequency_cm-1": 571, "lines": [{"frequency_cm-1": 82, "symmetry": "Eu (⊥ c)", "relative_intensity": 0, "raman_active": false, "kinetic_energy": "In 92%"}, {"frequency_cm-1": 86, "symmetry": "B1u", "relative_intensity": null, "raman_active": false, "kinetic_energy": "In 93%"}, {"frequency_cm-1": 117, "symmetry": "Eu (⊥ c)", "relative_intensity": 9, "raman_active": false, "kinetic_energy": "Fe 58%, In 34%"}, {"frequency_cm-1": 146, "symmetry": "Eg", "relative_intensity": null, "raman_active": true, "kinetic_energy": "Fe 99%"}, {"frequency_cm-1": 160, "symmetry": "A2u (∥ c)", "relative_intensity": 0, "raman_active": false, "kinetic_energy": "In 54%, Fe 37%"}, {"frequency_cm-1": 164, "symmetry": "A1u", "relative_intensity": null, "raman_active": false, "kinetic_energy": "In 97%"}, {"frequency_cm-1": 169, "symmetry": "B2u", "relative_intensity": null, "raman_active": false, "kinetic_energy": "In 98%"}, {"frequency_cm-1": 194, "symmetry": "B1g", "relative_intensity": null, "raman_active": true, "kinetic_energy": "Fe 91%"}, {"frequency_cm-1": 245, "symmetry": "Eu (⊥ c)", "relative_intensity": 15, "raman_active": false, "kinetic_energy": "In 67%, Fe 25%"}, {"frequency_cm-1": 269, "symmetry": "A2u (∥ c)", "relative_intensity": 0, "raman_active": false, "kinetic_energy": "In 57%, Fe 42%"}, {"frequency_cm-1": 301, "symmetry": "B2u", "relative_intensity": null, "raman_active": false, "kinetic_energy": "In 98%"}, {"frequency_cm-1": 321, "symmetry": "A2g", "relative_intensity": null, "raman_active": false, "kinetic_energy": "O 100%", "motion": "stretches In–O"}, {"frequency_cm-1": 322, "symmetry": "Eg", "relative_intensity": null, "raman_active": true, "kinetic_energy": "O 100%", "motion": "stretches In–O"}, {"frequency_cm-1": 323, "symmetry": "B2g", "relative_intensity": null, "raman_active": true, "kinetic_energy": "O 100%", "motion": "stretches In–O"}, {"frequency_cm-1": 331, "symmetry": "A1g", "relative_intensity": null, "raman_active": true, "kinetic_energy": "O 100%", "motion": "stretches In–O"}, {"frequency_cm-1": 344, "symmetry": "Eu (⊥ c)", "relative_intensity": 100, "raman_active": false, "kinetic_energy": "O 74%, In 25%", "motion": "stretches In–O"}, {"frequency_cm-1": 360, "symmetry": "Eg", "relative_intensity": null, "raman_active": true, "kinetic_energy": "O 99%", "motion": "stretches In–O and Fe–O"}, {"frequency_cm-1": 363, "symmetry": "A2u (∥ c)", "relative_intensity": 43, "raman_active": false, "kinetic_energy": "O 82%, In 17%", "motion": "stretches In–O"}, {"frequency_cm-1": 391, "symmetry": "Eu (⊥ c)", "relative_intensity": 0, "raman_active": false, "kinetic_energy": "O 92%", "motion": "stretches In–O"}, {"frequency_cm-1": 402, "symmetry": "B1u", "relative_intensity": null, "raman_active": false, "kinetic_energy": "O 93%", "motion": "stretches In–O"}, {"frequency_cm-1": 425, "symmetry": "B1g", "relative_intensity": null, "raman_active": true, "kinetic_energy": "O 92%", "motion": "stretches Fe–O and In–O"}, {"frequency_cm-1": 446, "symmetry": "Eu (⊥ c)", "relative_intensity": 9, "raman_active": false, "kinetic_energy": "O 91%", "motion": "stretches In–O and Fe–O"}, {"frequency_cm-1": 470, "symmetry": "A1u", "relative_intensity": null, "raman_active": false, "kinetic_energy": "O 97%", "motion": "stretches In–O"}, {"frequency_cm-1": 473, "symmetry": "A2u (∥ c)", "relative_intensity": 12, "raman_active": false, "kinetic_energy": "O 89%", "motion": "stretches In–O and Fe–O"}, {"frequency_cm-1": 475, "symmetry": "B2u", "relative_intensity": null, "raman_active": false, "kinetic_energy": "O 98%", "motion": "stretches In–O"}, {"frequency_cm-1": 516, "symmetry": "B1g", "relative_intensity": null, "raman_active": true, "kinetic_energy": "O 100%", "motion": "stretches In–O"}, {"frequency_cm-1": 518, "symmetry": "Eg", "relative_intensity": null, "raman_active": true, "kinetic_energy": "O 100%", "motion": "stretches In–O"}, {"frequency_cm-1": 573, "symmetry": "B2u", "relative_intensity": null, "raman_active": false, "kinetic_energy": "O 98%", "motion": "stretches In–O and Fe–O"}, {"frequency_cm-1": 596, "symmetry": "A1g", "relative_intensity": null, "raman_active": true, "kinetic_energy": "O 100%", "motion": "stretches Fe–O and In–O"}]}, "structure": {"origin_choice": 2, "cell": {"a": 6.308, "c": 9.142}, "sites": [["Fe", "4a", 0, 0.75, 0.125], ["In", "8d", 0, 0, 0.5], ["O", "16h", 0, 0.0119, 0.261]], "relaxed_in": "r²SCAN+U (U = 2.5 eV on Fe)", "starting_structure": "a calculated one from the Open Quantum Materials Database"}, "ground_state": {"method": "r²SCAN+U", "program": "dft", "energy_above_hull_meV_per_atom": 36, "magnetic_order": "antiferromagnetic"}, "notes_on_the_results": {"notes": ["HSE06 gave no electronic permittivity. The hybrid's run starts from a semilocal one with whole bands filled, and that did not reach self-consistency, as can happen where it has no gap. So PBEsol stood in for HSE06, with a U of 3.5 eV on Fe. In our tests PBEsol+U's value was 8 to 34% above HSE06's in seven magnets, and 81% in one with a narrow gap, so it doesn't compare well with another crystal's in HSE06.", "The Born charges, as means over directions and each element's atoms, are 2.67 for Fe, 3.16 for In and −2.25 for O.", "The remaining notes are on the crystal's structure and ground state.", "The lowest calculated mixture of competing phases rests on the fitted energy of Fe, with which that metal's compounds are usually off by 0.1 eV for each of its atoms, and seldom by over 0.3. Alloys and other metal-rich compounds of Fe are left out in r²SCAN+U, and one of them might lower the mixture."]}, "run_times": {"this_property": ["r²SCAN+U finite-difference Γ-point phonons with their ground state (14 atoms, 200 k-points, spin-polarised): 6.5 min on 16 vCPUs (Intel Xeon).", "r²SCAN+U single point with Berry-phase polarisation (14 atoms, 6×6×6 k-mesh, spin-polarised): 35 s on 4 vCPUs (Intel Xeon).", "r²SCAN+U single point with Berry-phase polarisation, 8 runs (14 atoms, 6×6×6 k-mesh, spin-polarised): 11 to 52 s each on 16 vCPUs, summing to 4.0 min.", "HSE06 single point (14 atoms, 75 k-points, spin-polarised): 76 s on 16 vCPUs (AMD EPYC).", "HSE06 DFPT permittivity and Born charges with their ground state, with its SCF unconverged, 2 runs (14 atoms, 75 k-points, spin-polarised): 33 to 59 s each on 32 vCPUs (Intel Xeon).", "PBEsol+U single point, 5 runs (14 atoms, spin-polarised): from 9 s (3×3×3 k-mesh, light settings) to 30 s (200 k-points) on 4 vCPUs, summing to 77 s.", "PBEsol+U search for the lowest filling of the orbitals, 2 runs (14 atoms, 16 k-points, spin-polarised, light settings): 9 to 14 s each on 4 vCPUs.", "PBEsol+U single point with band energies (14 atoms, 200 k-points, bands at 70 k-points, spin-polarised): 11 s on 16 vCPUs (AMD EPYC).", "PBEsol+U single point with band energies (14 atoms, 200 k-points, bands at 6 k-points, spin-polarised): 30 s on 4 vCPUs (Intel Xeon).", "PBEsol+U DFPT permittivity and Born charges with their ground state (14 atoms, 200 k-points, further k-points of its own for the field's response, spin-polarised): 94 s on 16 vCPUs (AMD EPYC).", "Together these used 4.6 vCPU-hours."]}}